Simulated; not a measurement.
{"material": "amorphous InGaZnO₄", "defect": "Tl in place of Ga", "method": "These results are calculated by density functional theory, in the hybrid HSE06 unless a key names another functional. The film is modelled by 6 periodic cells, with no surface, which were chosen from 8 for a low energy and a wide gap. First the learned potential PET-MAD-S 1.6 quenched them from the melt at about 60 K/ps, with springs to keep hot anions from pairing. r²SCAN then aged each by keeping whichever of over 100 local disturbances lowered it, and r²SCAN+rVV10 relaxed it to zero stress. Plain r²SCAN then relaxed its atoms once more. Each site is a random Ga atom of a cell. The film only relaxes about the defect, and isn't melted or annealed with it, so an impurity that was there during growth may be bonded otherwise. Our plane-wave PAW DFT code relaxed each charge at fixed volume and spin, first in r²SCAN (500 eV) from distorted starts and from the neighbouring charges' structures, and then in HSE06 (450 eV) from the best of those, at the k-point (¼, ¼, ¼), with Γ too for the band edges. Spin–orbit coupling and zero-point motion are left out. Charged cells have Kumagai and Oba's correction, and vertical levels that of Gake et al., both in our own code, with the film's dielectric constants from perturbation theory in r²SCAN, at Γ in one to three of its cells.", "known_error": "In our tests, mostly on vacancies, H and main-group guests in oxides and nitrides, a site's thermodynamic level in HSE06 moved by 0.05 eV in VASP at the same structures (root mean square), by 0.2 in a cell four times as large, and by 0.2 with 60% more starts, which moved a mean of six sites by 0.1. Most hardly moved, and a few by 1 eV or more. Those starts moved HSE06's vertical levels by 0.4 eV, and formation energies in both HSE06 and r²SCAN by 0.2, apart from two sites in Si₃N₄. Where we compared them, HSE06's gaps of such cells lay from about 1.5 eV under measured ones (SiO₂ and AlN) to about 1 over (Nb₂O₅), so whether a level near an edge is in a real film's gap isn't settled.", "check_against_measurements": "In HSE06, eleven vertical levels in amorphous oxides were 0.9 eV from measured absorption, photoemission and detrapping energies (root mean square), which misses our bar of 0.6, though an absorption also has the attraction that these leave out. The error in a change was 1.2 eV, against 2.1 for predicting none. HSE06's thermodynamic levels in two silicate glasses failed against redox potentials in melts: under 80% of pairs were in order, and changes were worse than predicting none. A melt compensates each charge and these cells don't, and the errors follow the defect's charge, by about 1 eV for each unit.", "definitions": "A level is the Fermi level at which two relaxed charges are equal in energy, whatever barrier lies between them. A vertical level keeps the atoms of its first charge, and has no attraction between electron and hole. Each method's edges are its own highest filled and lowest empty levels of the same cell with nothing added. They can be tail states, and they and the film's own traps can lie on the miscoordinated atoms that a fast quench leaves. U is the level at which a charge gains an electron less that at which it loses one. It is given only at sites where every carrier is on or beside the defect, and the spin on the Tl changes in both steps with no bond between anions made or broken, so its mean needn't be the difference of the mean levels. A carrier counts as spread if under about half of it lies in a sphere of 15 atoms' volume. So small a cell can't hold a shallow, hydrogen-like state. A state with no unpaired electron is spin-restricted. Each method has its own state of each charge, which is the lowest that it found, except that one with a spread carrier has to be 0.7 eV lower to count, and one with a carrier trapped elsewhere 0.5 eV. Charges that weren't tried can be lower, as the film itself can trap further carriers. A bond is any contact within 0.45 Å of the covalent radii's sum that no third atom bridges at over 80°. Formation energies have the Fermi level at the method's own valence edge, and exchange atoms with hcp Tl and α-Ga. They leave out what the glass itself gained, where undoing the defect shows a gain. If the Tl held all the change, its formal valence would be the charge plus 3. An atom's spin or share is that in its Voronoi cell.", "charges_tried": ["+1", "0", "−1", "−2"], "site": "6 of 6", "place_angstrom": [4.9, 6.99, 5.09], "bonds_of_the_Ga_that_was_there_in_r2scan": "O at 1.83, O at 1.84, O at 1.85, O at 1.85 Å", "the_host_cells_atoms_by_number_of_bonds_in_r2scan": {"Ga": {"4": 10, "5": 4, "6": 1}, "In": {"5": 8, "6": 7}, "O": {"3": 29, "4": 31}, "Zn": {"3": 1, "4": 10, "5": 4}}, "structure_before_relaxing_made_from_the_r2scan_host": {"lattice_angstrom": [[10.852, 0.009, 0.116], [0.005, 11.096, 0.023], [0.115, 0.02, 10.898]], "positions_angstrom": {"Ga1": [1.98, 8.16, 0.97], "Ga2": [5.51, 4.21, 3.62], "Ga3": [10.78, 1.68, 2.45], "Ga4": [3.16, 4.22, 8.77], "Ga5": [2.85, 0.72, 4.8], "Ga6": [7.01, 8.14, 6.9], "Ga7": [9.15, 3.21, 10.74], "Ga8": [-0.01, 5.17, 2.72], "Ga9": [3.76, 7.09, 9.47], "Ga10": [5.55, 5.18, 7.57], "Ga11": [4.86, 7.73, 2.02], "Ga12": [1.64, 10.48, 9.37], "Ga13": [3.97, 1.52, 7.95], "Ga14": [0.06, 2.41, 5.04], "In15": [0.74, 5.44, 10.12], "In16": [9.33, 0.13, 10.84], "In17": [3.83, 9.48, 6.91], "In18": [6.89, 8.58, 10.39], "In19": [1.81, 6.89, 6.87], "In20": [9.7, 8.4, 8.48], "In21": [9.42, 7.43, 0.89], "In22": [0.25, 2.29, 8.01], "In23": [10.63, 9.72, 3.07], "In24": [7.03, 9.74, 2.78], "In25": [8.84, 0.07, 5.67], "In26": [7.78, 1.88, 2.81], "In27": [2.65, 11.22, 1.82], "In28": [6.36, 1.34, 10.68], "In29": [6.59, 5.05, 0.94], "O30": [7.24, 0.03, 4.24], "O31": [2.4, 2.44, 8.46], "O32": [6.36, 2.83, 1.26], "O33": [9.89, 6.07, 4.13], "O34": [5.69, 9.21, 1.35], "O35": [6.45, 10.56, 9.72], "O36": [4.61, 5.48, 9.2], "O37": [4.25, 0.77, 0.54], "O38": [7.52, 0.29, 1.38], "O39": [4.84, 8.38, 10.06], "O40": [3.23, 7.75, 5.34], "O41": [2.32, 6.85, 10.66], "O42": [8.4, 1.73, 9.76], "O43": [2.53, 4.11, 10.57], "O44": [-0.14, 0.96, 6.41], "O45": [4.26, 1.05, 6.19], "O46": [8.71, 8.5, 2.8], "O47": [10.74, 3.49, 9.83], "O48": [7.59, 7.55, 8.59], "O49": [2.96, 8.03, 8.11], "O50": [9.97, 6.67, 9.68], "O51": [7.92, 4.44, 10.33], "O52": [2.38, 10.36, 5.8], "O53": [7.41, 1.24, 6.77], "O54": [4.79, 6.08, 1.21], "O55": [9.07, 9.21, 10.45], "O56": [1.63, 5.49, 5.31], "O57": [1.62, 2.02, 1.53], "O58": [10.26, 9.62, 5.09], "O59": [10.41, 0.04, 1.59], "O60": [4.02, 0.57, 3.37], "O61": [1.85, 5.41, 2.53], "O62": [0.33, 8.14, 1.71], "O63": [2.05, 2.44, 4.96], "O64": [2.31, 9.88, 11.06], "O65": [9.35, 2.55, 1.52], "O66": [4.03, 3.65, 2.54], "O67": [5.84, 9.59, 6.77], "O68": [3.09, 8.12, 2.42], "O69": [3.36, 10.88, 8.65], "O70": [6.24, 2.58, 4.07], "O71": [5.53, 6.85, 6.8], "O72": [7.85, 7.39, 5.49], "O73": [10.42, 3.55, 6.54], "O74": [10.58, 7.14, 6.85], "O75": [5.79, 7.75, 3.66], "O76": [4.19, 3.95, 7.16], "O77": [1.3, 11.23, 3.43], "O78": [8.48, 9.68, 7.24], "O79": [10.24, 5.44, 1.14], "O80": [9.61, 1.44, 4.08], "O81": [7.25, 4.56, 7.67], "O82": [7.41, 6.98, 0.69], "O83": [0.5, 0.83, 9.68], "O84": [4.46, 5.23, 4.71], "O85": [0.61, 9.52, 8.22], "O86": [7.01, 5.08, 3.0], "O87": [1.76, 5.32, 8.25], "O88": [5.48, 2.07, 8.86], "O89": [0.21, 3.41, 3.37], "Zn90": [6.93, 10.81, 7.91], "Zn91": [4.45, 10.25, 10.31], "Zn92": [3.23, 5.01, 1.14], "Zn93": [7.74, 6.73, 3.68], "Zn94": [10.51, 5.32, 5.87], "Zn95": [1.59, 2.38, 10.54], "Zn96": [7.19, 2.69, 8.01], "Zn97": [9.67, 7.8, 5.23], "Zn98": [2.2, 3.36, 3.05], "Zn99": [2.99, 4.13, 5.66], "Zn100": [5.96, 1.13, 5.34], "Zn101": [0.63, 10.22, 6.4], "Zn102": [4.82, 1.91, 2.2], "Zn103": [8.26, 5.74, 8.96], "Zn104": [2.43, 6.71, 3.83], "Tl105": [4.9, 6.99, 5.09]}}, "gap_in_hse06_ev": 2.77, "gap_in_r2scan_ev": 1.54, "levels": [{"charges": "+1/0", "above_valence_edge_in_hse06_ev": 0.64, "below_conduction_edge_in_hse06_ev": 2.13, "above_valence_edge_in_r2scan_ev": 0.06, "notes_on_hse06": ["Here the spin changes on the atoms beside the Tl, and hardly on the Tl itself."]}, {"charges": "0/−1", "above_valence_edge_in_hse06_ev": 2.64, "below_conduction_edge_in_hse06_ev": 0.12, "above_valence_edge_in_r2scan_ev": 1.54}, {"charges": "−1/−2", "above_valence_edge_in_hse06_ev": 1.98, "below_conduction_edge_in_hse06_ev": 0.79, "above_valence_edge_in_r2scan_ev": 1.1}, {"charges": "0/−2", "above_valence_edge_in_hse06_ev": 2.31, "below_conduction_edge_in_hse06_ev": 0.46, "above_valence_edge_in_r2scan_ev": 1.32}], "vertical_levels": [{"from_charge": "+1", "to_charge": "0", "above_valence_edge_in_hse06_ev": 1.96, "below_conduction_edge_in_hse06_ev": 0.81}, {"from_charge": "−1", "to_charge": "0", "above_valence_edge_in_hse06_ev": 1.29, "below_conduction_edge_in_hse06_ev": 1.48}, {"from_charge": "−1", "to_charge": "−2", "above_valence_edge_in_hse06_ev": 3.23, "below_conduction_edge_in_hse06_ev": -0.46, "notes_on_hse06": ["Here it lies within the conduction band."]}, {"from_charge": "−2", "to_charge": "−1", "above_valence_edge_in_hse06_ev": 1.05, "below_conduction_edge_in_hse06_ev": 1.72}], "u_by_charge_in_hse06_ev": {"−1": -0.67}, "states_in_hse06": [{"charge": "+1", "unpaired_electrons": 1, "carriers": "on or beside the defect", "lowest_of_the_charges_tried_at_fermi_levels": "below 0.64 eV", "formation_energy_in_r2scan_ev": 3.84, "correction_included_in_hse06_ev": 0.27, "bonds_of_the_added_Tl": "O at 2.06, O at 2.10, O at 2.17, O at 2.20 Å", "atoms_with_most_spin": [{"atom": "O40", "spin": 0.54, "from_the_added_atom_angstrom": 2.2, "bonds": "Zn at 1.88, Tl at 2.20, In at 2.23 Å"}, {"atom": "O56", "spin": 0.42, "from_the_added_atom_angstrom": 3.4, "bonds": "Zn at 1.95, Zn at 2.04, Zn at 2.12, In at 2.22 Å"}], "other_minima": [{"uncorrected_energy_over_this_in_hse06_ev": -0.2, "unpaired_electrons": 1, "carriers": "some trapped elsewhere in the film"}, {"uncorrected_energy_over_this_in_hse06_ev": 0.31, "unpaired_electrons": 1}], "unpaired_electrons_tried_in_either_method": [1], "starts": {"HSE06": 3, "r²SCAN": 20}, "largest_force_ev_per_angstrom": 0.022, "relaxed_positions_of_atoms_that_moved_over_0.15_angstrom": {"Ga1": [1.9, 8.29, 0.82], "Ga2": [5.61, 4.18, 3.73], "Ga8": [-0.1, 4.98, 2.64], "Ga10": [5.47, 5.11, 7.44], "Ga11": [4.79, 7.97, 1.65], "Ga13": [4.0, 1.75, 7.96], "In17": [3.94, 9.82, 7.07], "In19": [1.65, 7.09, 7.12], "In27": [2.79, 11.0, 1.88], "O31": [2.33, 2.46, 8.61], "O33": [10.41, 6.13, 4.2], "O34": [5.86, 9.39, 1.22], "O39": [4.74, 8.37, 10.3], "O40": [2.52, 7.63, 5.13], "O49": [3.18, 8.09, 7.97], "O52": [2.5, 10.2, 5.69], "O56": [1.83, 5.46, 5.62], "O64": [2.17, 9.99, 10.93], "O66": [4.07, 3.73, 2.67], "O68": [3.14, 8.72, 2.1], "O69": [3.3, 11.02, 8.67], "O75": [5.68, 7.99, 3.39], "O76": [4.11, 3.74, 7.33], "O83": [0.35, 0.77, 9.59], "O84": [4.75, 4.96, 5.13], "O85": [0.71, 9.37, 8.1], "Zn93": [7.46, 6.95, 3.52], "Zn94": [10.59, 5.28, 6.02], "Zn99": [3.09, 3.97, 5.69], "Zn101": [0.71, 10.17, 6.28], "Zn104": [1.6, 6.54, 3.91], "Tl105": [4.66, 7.12, 4.96]}}, {"charge": "0", "unpaired_electrons": 0, "lowest_of_the_charges_tried_at_fermi_levels": "above 0.64 eV and below 2.31 eV", "formation_energy_in_r2scan_ev": 3.89, "bonds_of_the_added_Tl": "O at 2.08, O at 2.10, O at 2.12, O at 2.25 Å", "unpaired_electrons_tried_in_either_method": [0], "starts": {"HSE06": 2, "r²SCAN": 15}, "largest_force_ev_per_angstrom": 0.028, "relaxed_positions_of_atoms_that_moved_over_0.15_angstrom": {"Ga1": [1.93, 8.28, 0.82], "Ga2": [5.62, 4.18, 3.79], "Ga8": [-0.08, 5.0, 2.65], "Ga10": [5.45, 5.13, 7.32], "Ga11": [4.83, 7.95, 1.65], "Ga13": [4.0, 1.73, 7.96], "In17": [3.91, 9.77, 7.08], "In27": [2.81, 10.99, 1.89], "O31": [2.33, 2.45, 8.59], "O33": [10.41, 6.13, 4.2], "O34": [5.88, 9.37, 1.19], "O36": [4.56, 5.51, 9.05], "O39": [4.76, 8.35, 10.26], "O40": [2.58, 7.73, 5.08], "O49": [3.1, 8.08, 7.98], "O56": [1.73, 5.25, 5.6], "O64": [2.2, 9.99, 10.93], "O66": [4.08, 3.74, 2.73], "O68": [3.19, 8.72, 2.08], "O70": [6.4, 2.57, 4.11], "O75": [5.74, 7.97, 3.37], "O76": [4.14, 3.69, 7.34], "O84": [4.79, 4.97, 5.21], "Zn93": [7.49, 6.94, 3.55], "Zn94": [10.6, 5.22, 6.02], "Zn99": [3.07, 3.92, 5.73], "Zn104": [1.71, 6.44, 4.01], "Tl105": [4.6, 7.19, 4.94]}}, {"charge": "−1", "unpaired_electrons": 1, "carriers": "on or beside the defect", "formation_energy_in_r2scan_ev": 5.44, "correction_included_in_hse06_ev": -0.04, "bonds_of_the_added_Tl": "O at 2.19, O at 2.33, O at 2.39, O at 2.47 Å", "atoms_with_most_spin": [{"atom": "Tl105", "spin": 0.33}, {"atom": "O40", "spin": 0.19, "from_the_added_atom_angstrom": 2.5, "bonds": "Zn at 1.87, Zn at 1.95, In at 2.18, Tl at 2.47 Å"}, {"atom": "O71", "spin": 0.12, "from_the_added_atom_angstrom": 2.2, "bonds": "Ga at 1.85, Ga at 1.88, Tl at 2.19 Å"}, {"atom": "O75", "spin": 0.12, "from_the_added_atom_angstrom": 2.3, "bonds": "Ga at 1.86, Zn at 2.02, In at 2.22, Tl at 2.33 Å"}], "other_minima": [{"uncorrected_energy_over_this_in_hse06_ev": 0.14, "unpaired_electrons": 1}], "unpaired_electrons_tried_in_either_method": [1], "starts": {"HSE06": 2, "r²SCAN": 20}, "largest_force_ev_per_angstrom": 0.02, "relaxed_positions_of_atoms_that_moved_over_0.15_angstrom": {"Ga1": [1.88, 8.3, 0.77], "Ga2": [5.62, 4.21, 3.82], "Ga4": [3.11, 4.31, 8.91], "Ga5": [3.34, 0.9, 5.04], "Ga8": [-0.11, 4.95, 2.65], "Ga10": [5.47, 5.1, 7.3], "Ga11": [4.76, 7.94, 1.87], "Ga12": [1.58, 10.41, 9.21], "Ga13": [4.05, 1.76, 8.06], "Ga14": [0.19, 2.26, 5.09], "In16": [9.27, 0.1, 10.69], "In17": [4.04, 9.63, 7.28], "In18": [6.85, 8.62, 10.24], "In19": [1.51, 7.07, 7.06], "In21": [9.29, 7.34, 0.77], "In23": [10.38, 9.61, 2.8], "In24": [6.91, 9.84, 2.71], "In25": [9.13, -0.03, 5.71], "In27": [2.78, 10.97, 1.94], "O30": [7.4, 0.02, 4.23], "O31": [2.35, 2.42, 8.71], "O33": [10.3, 6.04, 4.19], "O34": [5.67, 9.34, 1.1], "O39": [4.82, 8.56, 9.68], "O40": [1.95, 7.97, 5.12], "O43": [2.53, 4.19, 10.72], "O44": [0.1, 0.84, 6.35], "O45": [4.61, 1.26, 6.34], "O46": [8.54, 8.48, 2.58], "O47": [10.81, 3.39, 9.93], "O49": [3.24, 7.81, 7.74], "O52": [2.8, 10.49, 5.88], "O53": [7.72, 1.25, 6.84], "O54": [4.72, 6.26, 1.15], "O56": [1.74, 5.36, 5.64], "O57": [1.66, 1.87, 1.6], "O58": [10.24, 9.46, 4.86], "O59": [10.26, 0.09, 1.49], "O62": [0.24, 8.07, 1.48], "O63": [2.19, 2.38, 4.96], "O64": [2.25, 10.0, 10.91], "O65": [9.36, 2.67, 1.63], "O66": [4.09, 3.81, 2.73], "O68": [3.09, 8.67, 2.11], "O70": [6.47, 2.62, 4.13], "O72": [7.82, 7.45, 5.35], "O73": [10.45, 3.39, 6.58], "O74": [10.31, 6.91, 6.92], "O75": [5.71, 8.13, 3.46], "O76": [4.08, 3.72, 7.41], "O77": [1.25, 10.77, 3.28], "O79": [10.12, 5.34, 1.12], "O80": [9.75, 1.34, 4.06], "O82": [7.29, 6.96, 0.51], "O83": [0.29, 0.6, 9.48], "O84": [4.81, 4.89, 5.29], "O85": [0.85, 9.01, 8.3], "O86": [6.88, 5.25, 2.98], "O88": [5.58, 2.13, 8.99], "Zn90": [7.13, 10.8, 7.89], "Zn92": [3.2, 5.17, 1.26], "Zn93": [7.37, 7.0, 3.58], "Zn94": [10.59, 5.16, 6.01], "Zn99": [3.05, 4.02, 5.79], "Zn100": [6.32, 1.2, 5.45], "Zn101": [1.31, 9.81, 5.01], "Zn102": [4.75, 2.05, 2.16], "Zn104": [1.58, 6.5, 4.02], "Tl105": [4.29, 7.2, 5.05]}}, {"charge": "−2", "unpaired_electrons": 0, "carriers": "on or beside the defect", "lowest_of_the_charges_tried_at_fermi_levels": "above 2.31 eV", "formation_energy_in_r2scan_ev": 6.54, "correction_included_in_hse06_ev": 0.14, "bonds_of_the_added_Tl": "O at 2.21, O at 2.41, O at 2.49, Zn at 2.63 Å", "other_minima": [{"uncorrected_energy_over_this_in_hse06_ev": 0.07, "unpaired_electrons": 0}], "unpaired_electrons_tried_in_either_method": [0, 2], "starts": {"HSE06": 2, "r²SCAN": 32}, "largest_force_ev_per_angstrom": 0.03, "relaxed_positions_of_atoms_that_moved_over_0.15_angstrom": {"Ga1": [1.93, 8.27, 0.77], "Ga2": [5.61, 4.21, 3.81], "Ga4": [3.12, 4.29, 8.92], "Ga5": [3.3, 0.79, 5.04], "Ga6": [6.99, 8.03, 6.78], "Ga8": [-0.07, 5.04, 2.71], "Ga9": [3.77, 7.09, 9.25], "Ga10": [5.48, 5.05, 7.25], "Ga11": [4.81, 7.9, 1.9], "Ga12": [1.58, 10.38, 9.22], "Ga13": [4.03, 1.73, 8.05], "Ga14": [0.21, 2.26, 5.07], "In16": [9.27, 0.09, 10.69], "In17": [4.07, 9.56, 7.3], "In18": [6.83, 8.6, 10.2], "In19": [1.41, 7.0, 7.04], "In21": [9.29, 7.34, 0.77], "In22": [0.28, 2.12, 8.03], "In23": [10.42, 9.61, 2.79], "In25": [9.05, 0.05, 5.72], "In27": [2.79, 10.95, 1.96], "O31": [2.35, 2.38, 8.74], "O33": [9.93, 5.89, 4.18], "O34": [5.64, 9.31, 1.04], "O39": [4.79, 8.57, 9.51], "O40": [1.12, 7.95, 5.13], "O41": [2.38, 6.95, 10.51], "O43": [2.54, 4.19, 10.73], "O44": [0.15, 0.81, 6.31], "O45": [4.56, 1.17, 6.35], "O46": [8.6, 8.45, 2.52], "O47": [10.81, 3.36, 9.93], "O49": [3.22, 7.7, 7.58], "O52": [2.85, 10.29, 5.78], "O53": [7.62, 1.28, 6.8], "O54": [4.72, 6.24, 1.13], "O56": [1.68, 5.34, 5.58], "O57": [1.67, 1.85, 1.59], "O58": [10.05, 9.63, 4.8], "O59": [10.27, 0.1, 1.5], "O62": [0.27, 8.1, 1.44], "O63": [2.2, 2.33, 4.98], "O64": [2.29, 9.99, 10.92], "O66": [4.07, 3.81, 2.72], "O67": [6.0, 9.62, 6.74], "O68": [3.12, 8.64, 2.12], "O72": [7.97, 7.63, 5.34], "O73": [10.48, 3.36, 6.57], "O74": [10.19, 6.79, 7.04], "O75": [5.87, 8.1, 3.41], "O76": [4.05, 3.66, 7.42], "O77": [1.26, 10.8, 3.32], "O78": [8.73, 9.84, 7.36], "O82": [7.28, 6.95, 0.46], "O83": [0.28, 0.57, 9.46], "O84": [4.84, 4.75, 5.34], "O85": [0.87, 8.96, 8.33], "O86": [6.86, 5.25, 2.99], "O89": [0.36, 3.33, 3.4], "Zn90": [7.12, 10.8, 7.89], "Zn92": [3.19, 5.17, 1.29], "Zn93": [7.56, 6.94, 3.65], "Zn94": [10.48, 5.14, 5.92], "Zn97": [9.88, 7.7, 5.25], "Zn98": [2.28, 3.23, 3.08], "Zn99": [3.01, 4.02, 5.8], "Zn100": [6.24, 1.17, 5.4], "Zn101": [1.12, 9.91, 5.15], "Zn104": [1.9, 6.63, 4.05], "Tl105": [4.31, 7.15, 4.97]}}]}